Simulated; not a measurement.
{"title": "Dissociative adsorption, on bare Rh(111): RuO₄ dissociates at its bond to O", "sort": "dissociative adsorption", "process": "Steps of this sort occur in chemical vapour and atomic layer deposition. These molecules and this surface are one of many combinations that were calculated for comparison, and need not be a working process.", "equation": "RuO₄ → RuO₃* + O*", "notation": "A star marks what is bound to the surface.", "surface": "bare Rh(111)", "molecules": ["RuO₄, ruthenium tetroxide"], "series": [{"series": "on several surfaces: RuO₄ dissociates at its bond to O", "what_changes": "the surface", "here": "bare Rh(111)"}], "method": {"slab": "The slab was cut from the bulk crystal, with 4 atomic layers. The lowest 2 are held at the bulk's places. The cell has r²SCAN+rVV10's own lattice constants. For this record DFT relaxed all but the 32 held atoms of the slab's 64 (Rh₆₄), in a periodic cell of 10.71 by 10.71 Å at 120° (0.99 nm²) that is 25 Å high.", "dft": "Plane-wave PAW DFT in our DFT code, with a cutoff of 540 eV (around which the plane waves fade out), a 3×3 mesh of k-points centred on Γ, Gaussian smearing of 0.2 eV and a dipole correction. Each gas is one molecule in a box, at the same cutoff. Structures were converged on r²SCAN+rVV10's own forces, to 0.03 eV/Å unless a doubt says otherwise, by our optimiser, in which a learned potential only chooses the next point. Each energy is then a single point with a search for lower electronic states, magnetic ones included. That search keeps the metal's magnetic order. The values in rev-vdW-DF2 and RPBE are such single points on r²SCAN+rVV10's structures, and not those methods' own minima or saddles. RPBE has no dispersion term, so can put a state that dispersion binds, as it does a large adsorbed molecule, far too high.", "search": "Paths were searched with the potential PET-MAD (PET-MAD-S 1.6, learned from r²SCAN without spin), with D3(BJ) added. From 6 choices of reacting atoms it relaxed 309 poses with the bonds half made, tried to climb from 44 of them to saddles, and drove the bonds from 20 other starts, and found 14 paths, repeats included. The choices were of these sorts: over one Rh atom; with the molecule's Ru brought to a Rh atom bonded to nine Rh, and its O to a Rh atom bonded to nine Rh; with only the ligand brought to a Rh atom bonded to nine Rh. A second learned potential made 169 further searches for saddles and relaxed 200 poses of the adsorbed gas. 7 of the lowest paths were then tried in DFT. The record gives one that runs downhill from the gas if there is one, and otherwise the lowest, preferring those without side reactions. Each saddle has a negative curvature in DFT, and was followed down on both sides. A lower path, or another reaction altogether, may exist. Any barrier between the gas and the path's start wasn't searched for in DFT.", "zero_point_terms": "They are harmonic, from the vibrations of 6 atoms at and around the reacting bonds, with all the others held. Each is for r²SCAN+rVV10's own states, and needn't suit a method whose value is between others.", "warnings": "The optimiser's points go through the program's interface for dynamics, which can warn of a trajectory's energy whenever the search jumps to an unrelated structure. A real change of electronic state at a given structure shows against its single point, and is then listed as a doubt."}, "known_errors": ["This sort of step missed our check against measurements. Against 10 barriers from the gas to the dissociation of H₂, CH₄ and NH₃ on elemental metals, derived from experiments, r²SCAN+rVV10 was off by 0.34 eV on average (55% of their mean size), and too low in 9. Of 24 differences over 0.3 eV between those cases, r²SCAN+rVV10 had the right sign in 24, and was off by 0.26 eV (35%) on average. Most of the references are for a rigid face, where ours relaxes. That of H₂ on Ru is on the way in from the gas, where ours is a later saddle. No precursor was checked.", "In 97 random steps of this kind, searched with one potential, a second search with twice the tries found a path more than 0.1 eV lower, or one with no barrier, in 16, where barriers averaged 0.9 eV. Three slower ones hadn't ended, and neither search can find a mechanism that wasn't among its routes.", "On our structures, mostly of non-metals, VASP's single points repeated 133 of r²SCAN+rVV10's barriers to 0.008 eV on average (1% of their mean size), and 159 reaction energies to 0.012 eV (1%). A finer k-mesh moved such values by under 0.01 eV on average (under 1%), and by 0.17 eV at most.", "Energies are electronic ones, extrapolated to no smearing, with no zero-point, thermal or entropy terms and no spin–orbit coupling. They hold for this slab and coverage, and the slab's size wasn't varied for this case."], "doubts": ["Some of these results are doubtful; see the notes after them."], "reacting_bonds": {"site_and_mechanism": "over one Rh atom", "bonds_to_break": ["Ru65–O66"], "pairs_that_the_search_drew_together": ["Ru65–Rh55", "O66–Rh55"]}, "outcome": "One saddle was found on the path.", "values": [{"quantity": "barrier", "definition": "The energy of the saddle less that of the path's start.", "eV": null}, {"quantity": "saddle's energy from the gas", "definition": "The energy of the saddle less that of the reactants apart. It's negative where the saddle lies below the gas's level.", "eV": null}, {"quantity": "reverse barrier", "definition": "The energy of the saddle less that of the path's end.", "eV": null}, {"quantity": "adsorption energy", "definition": "The energy of the path's start less that of the reactants apart. It's negative where the gas binds, before it reacts. Only places near the reacting sites were searched.", "eV": {"r²SCAN+rVV10": -3.52, "rev-vdW-DF2": -2.93, "RPBE": -1.64}, "agreement": "The slab's 2 methods with dispersion agree on the sign, and span 0.59 eV, or 17% of r²SCAN+rVV10's value. RPBE, without dispersion, has the same sign as r²SCAN+rVV10.", "zero_point_term_to_add_eV": {"r²SCAN+rVV10": -0.02}}, {"quantity": "reaction energy", "definition": "The energy of the path's end less that of the reactants apart. It's negative where the step releases energy. The product is the minimum in which this path ends, and may not be the lowest.", "eV": {"r²SCAN+rVV10": -3.95, "rev-vdW-DF2": -3.3, "RPBE": -1.79}, "agreement": "The slab's 2 methods with dispersion agree on the sign, and span 0.65 eV, or 16% of r²SCAN+rVV10's value. RPBE, without dispersion, has the same sign as r²SCAN+rVV10.", "zero_point_term_to_add_eV": {"r²SCAN+rVV10": -0.01}}, {"quantity": "reaction energy to the lowest product found", "definition": "The same equation's energy, to the lowest product of a separate search over sites and conformers, which a learned potential proposed and DFT relaxed. No path to that product was calculated. This case's series take this value. Its route or site, before it relaxed: with the molecule's Ru brought to a Rh atom bonded to nine Rh, and its O to a Rh atom bonded to nine Rh. In it Ru65 is bonded to O69, O68, O67, Rh49, Rh54 and Rh50; O66 is bonded to Rh56, Rh60 and Rh55.", "eV": {"r²SCAN+rVV10": -4.33, "rev-vdW-DF2": -3.68, "RPBE": -2.2}, "agreement": "The slab's 2 methods with dispersion agree on the sign, and span 0.65 eV, or 15% of r²SCAN+rVV10's value. RPBE, without dispersion, has the same sign as r²SCAN+rVV10."}], "notes": ["In the potential, 2 of the 14 paths that were found reached the product with no saddle.", "No rate is given, since the barrier or the vibrations that were calculated don't support one.", "In rev-vdW-DF2 the atoms' moments differ much from r²SCAN+rVV10's in the surface before the step, the path's start, the saddle and the path's end.", "In RPBE the atoms' moments differ much from r²SCAN+rVV10's in the surface before the step, the path's start, the saddle and the path's end."], "states": {"about": "All of these are r²SCAN+rVV10's, unless a key names another method. An atom's number is its place in the cell, and a bonded neighbour is any atom within about 1.3 times the sum of the covalent radii, which at a saddle can be a mere contact. Energies count from the surface before the step, with any arriving gas far away. An imaginary wavenumber is from DFT's curvature along a direction that the optimiser's model gave, so its size is a lower limit. Atoms' moments are Hirshfeld's. Where a molecule has no bound empty level, its LUMO is a state of its box. A d band's centre is taken from 10 eV below the Fermi level to 5 eV above. The dipole is the whole cell's, and is positive where its positive end is on top.", "in_order": [{"state": "the surface before the step", "is": "a minimum", "bonded_neighbours_Å": {"Rh55": "9 Rh at 2.66 to 2.68"}, "bader_charges_e": {"Rh55": -0.05}, "moments_muB": {"cell": 0.5, "Rh55": -0.46}, "work_function_eV": 5.22, "d_band_centres_from_the_fermi_level_eV": {"Rh55": -1.95}, "cell's_moment_by_method_muB": {"r²SCAN+rVV10": 0.5, "rev-vdW-DF2": 0.0, "RPBE": 0.0}, "dipole_e_Å": 0.01}, {"state": "the arriving gas", "is": "a molecule of RuO₄", "lengths_Å": {"Ru65–O66": 1.68}, "bonded_neighbours_Å": {"Ru65": "O69 1.68, O66 1.68, O68 1.68, O67 1.68", "O66": "Ru65 1.68"}, "bader_charges_e": {"Ru65": 2.42, "O66": -0.61}, "homo_lumo_gap_eV": {"r²SCAN+rVV10": 3.5}}, {"state": "the path's start", "is": "a minimum", "energy_eV": -3.52, "lengths_Å": {"Ru65–O66": 1.81, "Ru65–Rh55": 3.11, "O66–Rh55": 1.97}, "bonded_neighbours_Å": {"Rh55": "O66 1.97, 9 Rh at 2.68 to 2.72, Ru65 3.11", "Ru65": "O67 1.68, O68 1.81, O66 1.81, O69 1.81, Rh51 3.11, Rh50 3.11, Rh55 3.11", "O66": "Ru65 1.81, Rh55 1.97"}, "bader_charges_e": {"Rh55": 0.21, "Ru65": 2.03, "O66": -0.8, "sum over the atoms from the gas": -1.03}, "moments_muB": {"cell": 0.03, "Rh55": -0.15, "Ru65": -0.52, "O66": -0.08}, "work_function_eV": 5.82, "dipole_e_Å": -0.33, "other_bonds_since_the_reactants": "Rh50–Ru65, Rh50–O69, Rh51–Ru65 and Rh51–O68 formed"}, {"state": "the saddle", "is": "a saddle", "energy_eV": -2.91, "lengths_Å": {"Ru65–O66": 2.11, "Ru65–Rh55": 2.63, "O66–Rh55": 1.96}, "imaginary_wavenumber_per_cm": 158, "bonded_neighbours_Å": {"Rh55": "O66 1.96, 9 Rh at 2.60 to 2.73, Ru65 2.63", "Ru65": "O67 1.68, O68 1.82, O69 1.82, O66 2.11, Rh55 2.63", "O66": "Rh55 1.96, Rh59 2.26, Rh60 2.27, Ru65 2.11"}, "bader_charges_e": {"Rh55": 0.14, "Ru65": 1.84, "O66": -0.86, "sum over the atoms from the gas": -1.25}, "moments_muB": {"cell": 1.25, "Rh55": -0.1, "Ru65": 0.07, "O66": -0.01}, "work_function_eV": 5.8, "dipole_e_Å": -0.32, "other_bonds_since_the_reactants": "Rh50–O69, Rh51–O68, Rh59–O66 and Rh60–O66 formed"}, {"state": "the path's end", "is": "a minimum", "energy_eV": -3.95, "lengths_Å": {"Ru65–O66": 3.31, "Ru65–Rh55": 2.61, "O66–Rh55": 1.99}, "bonded_neighbours_Å": {"Rh55": "O66 1.99, Ru65 2.61, 9 Rh at 2.71 to 2.78", "Ru65": "O67 1.67, O69 1.80, O68 1.80, Rh55 2.61, Rh51 2.77, Rh50 2.77", "O66": "Rh59 1.95, Rh60 1.95, Rh55 1.99"}, "bader_charges_e": {"Rh55": 0.17, "Ru65": 1.57, "O66": -0.75, "sum over the atoms from the gas": -1.41}, "moments_muB": {"cell": 1.55, "Rh55": -0.1, "Ru65": 0.03, "O66": 0.0}, "work_function_eV": 5.69, "dipole_e_Å": -0.26, "other_bonds_since_the_reactants": "Rh50–Ru65, Rh50–O69, Rh51–Ru65, Rh51–O68, Rh59–O66 and Rh60–O66 formed"}]}, "structures": {"about": "Positions in Å of the reacting groups and the atoms that hold them, with the vacuum along +z. The slab is periodic in its plane, so two bonded atoms may be printed a cell apart. The minima and saddles are r²SCAN+rVV10's.", "the path's start": "Rh50 4.02 -0.80 12.58; Rh51 2.66 1.56 12.58; Rh55 5.38 1.56 12.58; Rh59 8.06 1.55 12.49; Rh60 6.71 3.88 12.49; Ru65 4.02 0.77 15.26; O66 5.46 1.60 14.55; O67 4.01 0.77 16.95; O68 2.58 1.61 14.55; O69 4.01 -0.89 14.54", "the saddle": "Rh50 4.05 -0.80 12.61; Rh51 2.66 1.58 12.62; Rh55 5.37 1.56 12.43; Rh59 8.03 1.55 12.56; Rh60 6.70 3.86 12.56; Ru65 4.76 1.20 14.96; O66 6.39 2.14 14.00; O67 5.42 1.59 16.46; O68 3.11 1.82 14.52; O69 4.50 -0.54 14.51", "the path's end": "Rh50 4.01 -0.85 12.58; Rh51 2.61 1.58 12.58; Rh55 5.39 1.56 12.65; Rh59 8.09 1.52 12.56; Rh60 6.70 3.92 12.56; Ru65 4.09 0.82 14.79; O66 6.82 2.39 13.76; O67 5.22 1.47 15.84; O68 2.47 1.57 14.56; O69 3.94 -0.96 14.56"}, "notes_on_the_results": {"doubts": ["In r²SCAN+rVV10 this slab is slightly lower with weak magnetic moments, which are probably an artefact of the functional.", "One of the potential's lowest adsorbed complexes reacted as DFT relaxed it, by this step or another, so there may be a way with no barrier, or a deeper well before the saddle."]}, "run_times": ["search for the step's paths with the learned potential PET-MAD and D3(BJ) (69 atoms): 3,705 s on 16 vCPUs (AMD EPYC).", "first guesses at the step's saddles with the learned potential PET-MAD and D3(BJ) (69 atoms): 210 s on 16 vCPUs (AMD EPYC).", "searches for saddles and their ends with a learned potential, and not DFT, 3 runs (69 atoms): 11 to 71 s each on one shared H100.", "turning groups about their bonds, with no energies: 2 s on 4 vCPUs (AMD EPYC).", "relaxations with a learned potential, and not DFT, 2 runs (69 atoms): 17 to 31 s each on one shared H100.", "checks of the proposed structures with the learned potential PET-MAD and D3(BJ), 2 runs (69 atoms): 11 to 84 s each on 8 vCPUs (AMD EPYC).", "r²SCAN+rVV10 relaxation in our DFT code, with the learned potential PET-MAD choosing the steps, 10 runs (64 to 69 atoms): 102 to 3,207 s each on 16 vCPUs (AMD EPYC, Intel Xeon).", "r²SCAN+rVV10 single point in our DFT code, with a search for lower electronic states, 13 runs (64 to 69 atoms): 386 to 1,831 s each on 16 vCPUs (AMD EPYC, AMD EPYC 9755, Intel Xeon, Intel Xeon 6975P-C).", "r²SCAN+rVV10 relaxation of a molecule in our DFT code, with the learned potential PET-MAD choosing the steps (5 atoms): 27 s on 8 vCPUs (AMD EPYC).", "r²SCAN+rVV10 single point of a molecule in our DFT code, with a search for lower electronic states (5 atoms): 46 s on 8 vCPUs (AMD EPYC).", "r²SCAN+rVV10 search for saddles and their ends in our DFT code, with the learned potential PET-MAD choosing the steps (69 atoms): 56,068 s on 16 vCPUs (Intel Xeon).", "search for the lowest product with the learned potential PET-MAD and D3(BJ) (69 atoms): 540 s on 16 vCPUs (AMD EPYC).", "rev-vdW-DF2 single point in our DFT code, with a search for lower electronic states, 2 runs (64 to 69 atoms): 424 to 601 s each on 16 vCPUs (AMD EPYC 9755, Intel Xeon).", "RPBE single point in our DFT code, with a search for lower electronic states, 2 runs (64 to 69 atoms): 218 to 376 s each on 16 vCPUs (AMD EPYC, Intel Xeon).", "rev-vdW-DF2 single point of a molecule in our DFT code, with a search for lower electronic states (5 atoms): 16 s on 8 vCPUs (AMD EPYC).", "RPBE single point of a molecule in our DFT code, with a search for lower electronic states (5 atoms): 10 s on 8 vCPUs (AMD EPYC).", "rev-vdW-DF2 single points on 3 structures in our DFT code, with a search for lower electronic states (69 atoms): 1,324 s on 16 vCPUs (Intel Xeon).", "RPBE single points on 3 structures in our DFT code, with a search for lower electronic states (69 atoms): 1,358 s on 16 vCPUs (Intel Xeon).", "r²SCAN+rVV10 force constants by finite differences in our DFT code, 4 runs (64 to 69 atoms): 1,407 to 7,857 s each on 16 vCPUs (Intel Xeon).", "r²SCAN+rVV10 force constants by finite differences in our DFT code (5 atoms): 113 s on 8 vCPUs (AMD EPYC)."]}